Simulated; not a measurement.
{"material": "amorphous Si₂N₂O", "defect": "S in place of O", "method": "These results are calculated by density functional theory, in the hybrid HSE06 unless a key names another functional. The film is modelled by 6 periodic cells, with no surface, which were chosen from 32 for a low energy, a wide gap and few dangling bonds. First the learned potential PET-MAD-S 1.6 quenched 1 from the melt at about 60 K/ps, with springs to keep hot anions from pairing; learned NEP potentials quenched 5 from the melt at about 4 K/ps and a chosen density, with springs against gas molecules, and the learned PET-MAD-S 1.6 annealed those. r²SCAN then aged each by keeping whichever of over 100 local disturbances lowered it, and r²SCAN+rVV10 relaxed it to zero stress. Plain r²SCAN then relaxed its atoms once more. Each site is a random O atom of a cell. The film only relaxes about the defect, and isn't melted or annealed with it, so an impurity that was there during growth may be bonded otherwise. Our plane-wave PAW DFT code relaxed each charge at fixed volume and spin, first in r²SCAN (500 eV) from distorted starts and from the neighbouring charges' structures, and then in HSE06 (450 eV) from the best of those, at the k-point (¼, ¼, ¼), with Γ too for the band edges. Spin–orbit coupling and zero-point motion are left out. Charged cells have Kumagai and Oba's correction, and vertical levels that of Gake et al., both in our own code, with the film's dielectric constants from perturbation theory in r²SCAN, at Γ in one to three of its cells.", "known_error": "In our tests, mostly on vacancies, H and main-group guests in oxides and nitrides, a site's thermodynamic level in HSE06 moved by 0.05 eV in VASP at the same structures (root mean square), by 0.2 in a cell four times as large, and by 0.2 with 60% more starts, which moved a mean of six sites by 0.1. Most hardly moved, and a few by 1 eV or more. Those starts moved HSE06's vertical levels by 0.4 eV, and formation energies in both HSE06 and r²SCAN by 0.2, apart from two sites in Si₃N₄. Where we compared them, HSE06's gaps of such cells lay from about 1.5 eV under measured ones (SiO₂ and AlN) to about 1 over (Nb₂O₅), so whether a level near an edge is in a real film's gap isn't settled.", "check_against_measurements": "We found no measured level of an identified defect in an amorphous nitride. In HSE06, eleven vertical levels in amorphous oxides were 0.9 eV from measured absorption, photoemission and detrapping energies (root mean square), which misses our bar of 0.6, though an absorption also has the attraction that these leave out. The error in a change was 1.2 eV, against 2.1 for predicting none. HSE06's thermodynamic levels in two silicate glasses failed against redox potentials in melts: under 80% of pairs were in order, and changes were worse than predicting none. A melt compensates each charge and these cells don't, and the errors follow the defect's charge, by about 1 eV for each unit.", "definitions": "A level is the Fermi level at which two relaxed charges are equal in energy, whatever barrier lies between them. A vertical level keeps the atoms of its first charge, and has no attraction between electron and hole. Each method's edges are its own highest filled and lowest empty levels of the same cell with nothing added. They can be tail states, and they and the film's own traps can lie on the miscoordinated atoms that a fast quench leaves. U is the level at which a charge gains an electron less that at which it loses one. It is given only at sites where every carrier is on or beside the defect, so its mean needn't be the difference of the mean levels. A carrier counts as spread if under about half of it lies in a sphere of 15 atoms' volume. So small a cell can't hold a shallow, hydrogen-like state. A state with no unpaired electron is spin-restricted. Each method has its own state of each charge, which is the lowest that it found, except that one with a spread carrier has to be 0.7 eV lower to count, and one with a carrier trapped elsewhere 0.5 eV. Charges that weren't tried can be lower, as the film itself can trap further carriers. A bond is any contact within 0.45 Å of the covalent radii's sum that no third atom bridges at over 80°. Formation energies have the Fermi level at the method's own valence edge, and exchange atoms with orthorhombic S₈ and O₂ molecules. They leave out what the glass itself gained, where undoing the defect shows a gain. An atom's spin or share is that in its Voronoi cell.", "charges_tried": ["+2", "+1", "0", "−1"], "site": "4 of 6", "place_angstrom": [4.64, 9.01, 7.33], "bonds_of_the_O_that_was_there_in_r2scan": "Si at 1.59, Si at 1.68 Å", "the_host_cells_atoms_by_number_of_bonds_in_r2scan": {"N": {"2": 1, "3": 42, "4": 1}, "O": {"2": 21, "3": 1}, "Si": {"4": 43, "5": 1}}, "structure_before_relaxing_made_from_the_r2scan_host": {"lattice_angstrom": [[10.914, -0.054, 0.13], [-0.053, 10.966, 0.241], [0.13, 0.241, 10.804]], "positions_angstrom": {"N1": [7.07, 7.89, 7.65], "N2": [8.35, 8.56, 3.06], "N3": [9.15, 5.31, 3.82], "N4": [4.66, 2.95, 1.29], "N5": [0.16, 7.31, 9.92], "N6": [0.18, 7.77, 3.77], "N7": [9.4, 1.36, 2.13], "N8": [4.72, 7.59, 9.45], "N9": [7.15, 4.11, 5.3], "N10": [1.96, 6.48, 0.44], "N11": [10.13, 6.5, 1.86], "N12": [2.48, 6.41, 8.42], "N13": [0.32, 10.53, 9.38], "N14": [7.04, 9.57, 5.29], "N15": [10.69, 0.41, 7.08], "N16": [4.58, 2.88, 9.33], "N17": [0.65, 8.8, 1.21], "N18": [1.11, 5.06, 3.79], "N19": [4.57, 0.67, 7.57], "N20": [6.7, 1.43, 5.86], "N21": [6.26, 9.37, 9.93], "N22": [10.74, 10.15, 3.73], "N23": [9.74, 8.45, 8.15], "N24": [2.72, 9.41, 2.91], "N25": [6.81, 4.29, 10.28], "N26": [9.08, 0.67, 4.9], "N27": [0.22, 2.04, 4.36], "N28": [8.83, 8.58, 10.92], "N29": [4.14, 2.86, 6.56], "N30": [2.09, 1.67, 8.58], "N31": [4.63, 4.91, 4.65], "N32": [6.81, 4.12, 2.55], "N33": [9.22, 5.74, 6.67], "N34": [9.28, 2.9, 6.58], "N35": [4.42, 7.42, 1.33], "N36": [1.86, 0.17, 0.3], "N37": [9.03, 4.03, 0.93], "N38": [4.16, 11.0, 5.42], "N39": [3.83, 0.69, 2.48], "N40": [4.1, 5.25, 10.42], "N41": [7.07, 0.14, 3.15], "N42": [5.15, 9.08, 3.41], "N43": [2.75, 3.19, 3.56], "N44": [4.99, 5.14, 7.8], "O45": [4.12, 9.87, 0.55], "O46": [9.26, 8.27, 5.68], "O47": [2.71, 5.19, 6.16], "O48": [7.08, 1.91, 0.96], "O49": [8.5, 10.62, 9.13], "O50": [2.2, 10.32, 7.25], "O51": [0.53, 4.55, 7.42], "O52": [0.39, 3.21, 2.02], "O53": [0.66, 7.03, 6.59], "O54": [3.16, 6.91, 3.8], "O55": [2.4, 3.08, 10.89], "O56": [7.64, 10.5, 0.95], "O57": [7.62, 6.35, 1.67], "O58": [9.33, 3.99, 8.99], "O59": [6.92, 3.19, 7.84], "O60": [5.27, 2.46, 3.88], "O61": [7.24, 6.82, 5.12], "O62": [8.61, 6.26, 9.69], "O63": [10.91, 2.27, 10.65], "O64": [2.31, 8.95, 9.78], "O65": [3.49, 5.1, 2.18], "Si66": [10.14, 1.57, 5.9], "Si67": [4.92, 8.69, 10.79], "Si68": [10.18, 0.81, 3.57], "Si69": [3.12, 10.66, 1.51], "Si70": [9.83, 4.28, 7.47], "Si71": [10.1, 2.67, 1.21], "Si72": [4.06, 10.4, 3.85], "Si73": [8.49, 4.71, 10.17], "Si74": [4.24, 4.56, 6.29], "Si75": [7.34, 8.14, 6.09], "Si76": [5.95, 3.99, 4.05], "Si77": [0.45, 7.12, 0.78], "Si78": [3.76, 2.05, 8.1], "Si79": [3.02, 5.13, 3.75], "Si80": [7.46, 0.29, 4.84], "Si81": [9.49, 7.61, 9.65], "Si82": [1.08, 3.31, 3.5], "Si83": [1.27, 9.93, 10.63], "Si84": [4.96, 1.43, 6.0], "Si85": [6.85, 9.4, 3.58], "Si86": [3.91, 3.59, 10.72], "Si87": [3.82, 10.33, 7.02], "Si88": [7.53, 2.85, 6.39], "Si89": [4.01, 2.37, 2.79], "Si90": [1.83, 7.37, 9.63], "Si91": [4.12, 6.09, 8.93], "Si92": [8.19, 5.49, 5.26], "Si93": [9.91, 10.19, 8.44], "Si94": [7.82, 0.76, 1.75], "Si95": [9.74, 8.76, 4.12], "Si96": [0.96, 9.08, 2.88], "Si97": [5.79, 8.5, 8.45], "Si98": [8.3, 4.97, 2.28], "Si99": [8.69, 7.56, 1.66], "Si100": [5.88, 3.93, 8.82], "Si101": [3.5, 6.02, 0.91], "Si102": [1.57, 5.78, 7.13], "Si103": [6.31, 3.32, 1.07], "Si104": [1.55, 1.88, 10.25], "Si105": [3.93, 7.98, 2.88], "Si106": [10.0, 7.32, 6.88], "Si107": [7.79, 9.88, 10.4], "Si108": [1.26, 0.34, 7.84], "Si109": [10.73, 6.05, 3.49], "S110": [4.64, 9.01, 7.33]}}, "gap_in_hse06_ev": 4.78, "gap_in_r2scan_ev": 3.81, "levels": [{"charges": "+2/+1", "above_valence_edge_in_hse06_ev": 0.66, "below_conduction_edge_in_hse06_ev": 4.12, "above_valence_edge_in_r2scan_ev": -0.21, "notes_on_hse06": ["Here a carrier lies mainly on the film's atoms beyond the defect's first neighbours at charge +2, in a trap that the film has anyway or that the defect made."]}, {"charges": "+1/0", "above_valence_edge_in_hse06_ev": 0.01, "below_conduction_edge_in_hse06_ev": 4.76, "above_valence_edge_in_r2scan_ev": -0.59}, {"charges": "0/−1", "above_valence_edge_in_hse06_ev": 3.91, "below_conduction_edge_in_hse06_ev": 0.87, "above_valence_edge_in_r2scan_ev": 3.17, "notes_on_hse06": ["Here a carrier lies mainly on the film's atoms beyond the defect's first neighbours at charge −1, in a trap that the film has anyway or that the defect made."]}, {"charges": "+2/0", "above_valence_edge_in_hse06_ev": 0.34, "below_conduction_edge_in_hse06_ev": 4.44, "above_valence_edge_in_r2scan_ev": -0.4, "notes_on_hse06": ["Here a carrier lies mainly on the film's atoms beyond the defect's first neighbours at charge +2, in a trap that the film has anyway or that the defect made."]}], "vertical_levels": [{"from_charge": "+1", "to_charge": "0", "above_valence_edge_in_hse06_ev": 1.33, "below_conduction_edge_in_hse06_ev": 3.45}], "states_in_hse06": [{"charge": "+2", "unpaired_electrons": 0, "carriers": "some trapped elsewhere in the film", "lowest_of_the_charges_tried_at_fermi_levels": "below 0.34 eV", "formation_energy_in_r2scan_ev": 4.23, "correction_included_in_hse06_ev": 1.35, "bonds_of_the_added_S": "Si at 2.24, Si at 2.26, Si at 2.27 Å", "new_bonds_between_anions": ["N1–N23 at 1.49 Å"], "trapped_pairs": [{"what": "two holes, in a new bond", "mainly_on": [{"atom": "N1", "from_the_added_atom_angstrom": 2.9, "bonds": "N at 1.49, Si at 1.74, Si at 1.76 Å"}, {"atom": "N23", "from_the_added_atom_angstrom": 4.4, "bonds": "N at 1.49, Si at 1.81, Si at 1.88, Si at 2.22 Å"}]}], "other_minima": [{"uncorrected_energy_over_this_in_hse06_ev": 0.46, "unpaired_electrons": 2}, {"uncorrected_energy_over_this_in_hse06_ev": 0.87, "unpaired_electrons": 2}], "unpaired_electrons_tried_in_either_method": [0, 2], "starts": {"HSE06": 3, "r²SCAN": 15}, "largest_force_ev_per_angstrom": 0.037, "relaxed_positions_of_atoms_that_moved_over_0.15_angstrom": {"N1": [7.66, 8.27, 7.79], "N5": [0.12, 7.41, 9.81], "N8": [4.9, 7.54, 9.49], "N13": [0.34, 10.37, 9.27], "N21": [6.37, 9.33, 10.09], "N23": [9.11, 8.32, 8.15], "O53": [0.58, 7.1, 6.81], "O61": [7.19, 6.86, 5.33], "Si75": [7.09, 8.25, 6.14], "Si81": [9.39, 7.55, 9.75], "Si87": [3.84, 10.33, 6.84], "Si93": [9.85, 10.38, 8.48], "Si97": [6.16, 8.38, 8.71], "Si107": [7.88, 9.91, 10.55], "S110": [4.93, 8.36, 6.83]}}, {"charge": "+1", "unpaired_electrons": 1, "carriers": "on or beside the defect", "formation_energy_in_r2scan_ev": 4.02, "correction_included_in_hse06_ev": 0.38, "bonds_of_the_added_S": "Si at 2.10, Si at 2.31 Å", "atoms_with_most_spin": [{"atom": "S110", "spin": 0.55}, {"atom": "N8", "spin": 0.33, "from_the_added_atom_angstrom": 2.6, "bonds": "Si at 1.74, Si at 1.75, Si at 1.82 Å"}], "other_minima": [{"uncorrected_energy_over_this_in_hse06_ev": -0.23, "unpaired_electrons": 1, "carriers": "some trapped elsewhere in the film"}], "unpaired_electrons_tried_in_either_method": [1], "starts": {"HSE06": 2, "r²SCAN": 17}, "largest_force_ev_per_angstrom": 0.021, "relaxed_positions_of_atoms_that_moved_over_0.15_angstrom": {"N1": [7.25, 7.88, 7.65], "O50": [2.04, 10.43, 7.15], "Si87": [3.63, 10.39, 6.89], "Si97": [6.03, 8.38, 8.54], "S110": [4.38, 8.43, 6.93]}}, {"charge": "0", "unpaired_electrons": 0, "lowest_of_the_charges_tried_at_fermi_levels": "above 0.34 eV and below 3.91 eV", "formation_energy_in_r2scan_ev": 3.42, "bonds_of_the_added_S": "Si at 2.13, Si at 2.26 Å", "unpaired_electrons_tried_in_either_method": [0], "starts": {"HSE06": 1, "r²SCAN": 10}, "largest_force_ev_per_angstrom": 0.026, "relaxed_positions_of_atoms_that_moved_over_0.15_angstrom": {"N19": [4.54, 0.49, 7.47], "N21": [6.43, 9.16, 10.21], "N28": [8.99, 8.6, 10.99], "O46": [9.45, 8.38, 5.67], "O61": [7.02, 6.87, 5.19], "Si75": [6.54, 8.15, 6.14], "Si87": [3.72, 10.25, 6.77], "Si92": [8.09, 5.6, 5.29], "Si97": [6.17, 8.21, 8.86], "Si107": [7.94, 9.87, 10.54], "S110": [4.3, 8.24, 6.38]}}, {"charge": "−1", "unpaired_electrons": 1, "carriers": "some trapped elsewhere in the film", "lowest_of_the_charges_tried_at_fermi_levels": "above 3.91 eV", "formation_energy_in_r2scan_ev": 6.6, "correction_included_in_hse06_ev": 0.14, "bonds_of_the_added_S": "Si at 2.17, Si at 2.29 Å", "atoms_with_most_spin": [{"atom": "Si97", "spin": 0.45, "from_the_added_atom_angstrom": 2.9, "bonds": "N at 1.63, N at 1.76, N at 1.76 Å"}, {"atom": "S110", "spin": 0.12}, {"atom": "N1", "spin": 0.1, "from_the_added_atom_angstrom": 3.1, "bonds": "Si at 1.63, Si at 1.63 Å"}], "unpaired_electrons_tried_in_either_method": [1], "starts": {"HSE06": 3, "r²SCAN": 20}, "largest_force_ev_per_angstrom": 0.013, "relaxed_positions_of_atoms_that_moved_over_0.15_angstrom": {"N21": [6.37, 9.29, 10.18], "O46": [9.44, 8.36, 5.66], "O56": [7.82, 10.56, 1.0], "O61": [7.05, 6.87, 5.2], "Si75": [6.54, 8.13, 6.16], "Si87": [3.84, 10.19, 6.88], "Si97": [5.87, 8.68, 8.61], "S110": [4.25, 8.17, 6.21]}}]}